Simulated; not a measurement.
{"material": "amorphous Si₅₂Y₂₈B₂₀ oxynitride with 48% N", "nominal_atomic_percent": {"B": 8.27, "N": 28.16, "O": 30.51, "Si": 21.49, "Y": 11.57}, "how_its_cells_were_made": "The learned potential PET-MAD-S 1.6 cooled 6 melts of about 98 atoms (starting temperature 4000 to 4400 K) at 110 to 120 K/ps, with its pressure corrected to DFT's, to 45% of their starting temperature, and then to 300 K in a few ps. VASP, in r²SCAN+rVV10 without spin, then relaxed each glass's atoms and volume at 0 K. Springs kept the hot anions from pairing. So fast a quench leaves more disorder than a real glass has, and the composition may really crystallise or unmix.", "caution": "Some of these results are doubtful; see the notes after them.", "cell": "Number 4 of 6. One cell's values scatter about the glass's.", "atoms_in_the_cell": {"B": 8, "N": 28, "O": 30, "Si": 21, "Y": 12}, "structure": {"method": "A learned potential's quench, last relaxed in r²SCAN+rVV10 by our DFT code.", "cubic_cell_side_angstrom": 10.808, "positions_angstrom": {"B": [[2.76, 9.73, 9.68], [2.07, 9.31, 3.15], [1.44, 3.83, 10.28], [1.21, 4.85, 5.5], [5.37, 6.21, 7.7], [9.54, 1.15, 4.96], [6.96, 8.11, 9.87], [9.18, 5.24, 3.55]], "N": [[1.2, 8.35, 3.52], [3.03, 10.19, 2.9], [1.88, 8.23, 6.88], [1.36, 9.36, 9.5], [8.91, 2.19, 0.13], [2.66, 4.54, 10.53], [4.28, 8.94, 5.67], [7.97, 7.34, 9.59], [6.37, 7.94, 2.2], [7.47, 1.73, 8.24], [9.84, 3.04, 7.09], [6.12, 2.81, 10.18], [9.65, 0.05, 5.64], [0.06, 0.26, 0.63], [5.04, 0.67, 9.27], [2.61, 5.05, 5.35], [10.71, 7.13, 8.7], [3.65, 9.41, 8.55], [5.94, 7.02, 6.84], [1.99, 2.82, 7.38], [4.88, 2.49, 7.14], [8.03, 4.63, 4.13], [9.32, 2.15, 4.02], [2.99, 0.29, 6.39], [5.87, 8.88, 10.06], [6.32, 9.8, 7.38], [10.04, 4.51, 2.59], [6.17, 10.47, 3.23]], "O": [[5.13, 4.39, 5.14], [0.72, 4.1, 9.11], [6.47, 0.36, 0.67], [4.21, 1.75, 0.98], [6.96, 8.42, 4.97], [8.27, 4.08, 9.23], [9.49, 10.01, 9.31], [6.26, 5.22, 1.68], [10.21, 8.34, 0.28], [9.4, 6.6, 3.79], [4.76, 5.34, 8.38], [2.52, 6.87, 9.28], [8.6, 9.36, 3.07], [0.66, 5.66, 6.55], [0.07, 1.54, 9.0], [6.7, 2.31, 4.98], [0.96, 2.17, 2.92], [4.36, 6.44, 0.64], [9.69, 5.92, 0.25], [7.12, 4.15, 6.8], [3.64, 3.87, 2.89], [0.43, 4.0, 4.82], [3.18, 10.21, 0.07], [8.95, 5.57, 7.29], [1.85, 6.86, 1.06], [3.45, 2.41, 5.01], [9.52, 7.67, 6.26], [4.37, 6.57, 3.31], [7.32, 2.66, 2.39], [0.96, 2.76, 0.24]], "Si": [[1.43, 7.97, 8.52], [2.83, 6.24, 10.8], [10.23, 6.56, 7.19], [3.16, 1.91, 6.62], [7.76, 2.99, 3.9], [10.71, 9.77, 10.33], [9.56, 7.18, 10.02], [5.93, 3.31, 6.05], [5.42, 1.34, 10.78], [7.81, 2.55, 9.69], [10.51, 1.69, 10.59], [3.1, 9.49, 6.91], [3.65, 3.99, 4.47], [0.39, 2.79, 7.98], [5.3, 9.84, 8.78], [10.72, 3.2, 3.49], [6.99, 9.01, 3.35], [8.6, 3.98, 7.6], [5.41, 6.58, 2.07], [5.79, 1.93, 8.46], [5.84, 8.63, 6.26]], "Y": [[0.01, 6.8, 1.95], [4.55, 3.97, 0.99], [2.11, 1.02, 1.5], [8.49, 10.66, 7.6], [10.09, 8.9, 4.62], [8.26, 4.41, 1.01], [4.42, 0.23, 4.52], [8.14, 0.61, 1.96], [7.68, 6.28, 5.56], [2.61, 4.93, 7.94], [4.98, 9.56, 1.35], [2.98, 7.3, 4.78]]}}, "density": {"method": "The volume that VASP's r²SCAN+rVV10 gave after the learned potential's quench.", "known_error": "It was 4% from the measured density (root mean square) in 45 oxide glasses and dense films.", "g_per_cm3": 3.44}, "thermal_conductivity": {"method": "Calculated by the harmonic theory of Allen and Feldman, in r²SCAN+rVV10 without spin, by our plane-wave PAW DFT code. That relaxed the cell's atoms again at its volume, to 0.003 eV/Å, and found its force constants by perturbation theory, at 500 eV and Γ. They were interpolated to 4×4×4 wavevectors, with the long-ranged forces of the Born charges. A mode's diffusivity sums its couplings to the others by the heat flux, and we gave that sum's delta function a Gaussian's standard deviation of 1.5 meV, which is four spacings of the lower half of the modes. The modes have Bose–Einstein statistics, and the structure is frozen at every temperature. Anharmonicity, the long free paths of sound waves, any electrons' heat and a film's interfaces are left out.", "known_error": "It usually reads low, and it failed its check on films. For about 55 bulk oxide glasses at room temperature, it gave a median 0.8 of the measured value, and 0.65 to 1.1 for eight in ten. About a quarter of those were measured as diffusivities, which we multiplied by our own heat capacities. For 19 oxide and nitride films the median was 0.8 too, but that range was 0.5 to 1.6, and it predicted the changes between one laboratory's films no better than assuming none. In–Zn and In–Ga–Zn oxides read 0.45 to 0.75, and no oxide of Hf or Zr could be checked. Other temperatures are nearly unchecked, and the cold values can be much lower still, as Si₃N₄'s was at 100 K.", "at_300_k_w_per_m_k": 0.751, "along_x_y_and_z_at_300_k_w_per_m_k": [0.806, 0.763, 0.685], "by_temperature_w_per_m_k": {"100 K": 0.371, "150 K": 0.518, "200 K": 0.622, "250 K": 0.696, "300 K": 0.751, "400 K": 0.824, "500 K": 0.869, "600 K": 0.897}}, "dielectric_response": {"method": "Perturbation theory in r²SCAN+rVV10 by our DFT code, on a shifted 2×2×2 mesh, with the ions' part from the harmonic modes at Γ. One soft mode can dominate that part in a cell.", "known_error": "These weren't themselves checked against measurements. In 356 oxide cells both constants were a median 2% above those of a method in VASP, whose static constant erred by about 25% against measured oxides. That one was 1.6 to 1.8 times too high for five of nine films with much La or Zr, and only 0.4 to 0.6 of the four highest measured constants, those of Nb₂O₅, SrTa₂O₆, LaLuO₃ and a bismuth borate.", "electronic_dielectric_constant": 3.55, "static_dielectric_constant": 9.54, "mean_born_charges_e": {"B": 1.87, "N": -2.34, "O": -2.05, "Si": 3.25, "Y": 3.66}}, "notes_on_the_results": {"caution": ["In this cell, as last relaxed in r²SCAN+rVV10 by our DFT code, boron has only two neighbours within 2 Å at 4 of 8 sites. The learned potential's fast quench often leaves such atoms, which a real glass needn't have. In r²SCAN+rVV10, cells with them typically have a harmonic mode at 1,800 to 2,100 cm⁻¹, which cells without them lack."]}, "run_times": ["r²SCAN+rVV10 relaxation, perturbation theory with a field and Allen–Feldman sums in our DFT code (99 atoms): 400 s on 16 vCPUs (AMD EPYC)."]}